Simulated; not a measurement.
{"formula": "Ca10Si3O12(SO4)3F2", "space_group": "P-6", "property": "relaxed structure and formation energy", "method": {"name": "r²SCAN", "program": "dft", "known_error": "On oxides and halides in our tests, it missed measured formation enthalpies by 0.07 eV per atom and volumes by 1% on average. Its competing phases and elements may have used any of our builds. Put on one zero, their energies agreed within 0.13 meV per atom in nine of ten, but about one magnetic run in fifty ended in another state."}, "notes": ["A learned potential took the relaxation's first steps, and DFT finished it. No distortion of lower symmetry was looked for, except any that an order of spins or orbitals brings, so the crystal may be unstable against one.", "The hull is built from a list of measured and predicted phases of these elements, in the same method. Most of those were relaxed by a learned potential and then loosely by DFT, which in a few left the potential's cell as it was.", "A label such as Ca1 counts that element's sites, in the structure's order.", "Our list of phases has no other structure of this formula, so none was compared.", "The relaxed crystal is itself among the listed phases, one from the Materials Project.", "The gap in r²SCAN is typically 20 to 30% too narrow, by our tests."], "structure": {"cell": {"a": 9.408, "c": 6.916}, "sites": [["Ca", "2g", 0, 0, 0.2243], ["Ca", "2h", "1/3", "2/3", 0.227], ["Ca", "3j", 0.4224, 0.0857, 0], ["Ca", "3k", 0.4308, 0.3462, 0.5], ["Si", "3j", 0.056, 0.6959, 0], ["S", "3k", 0.0433, 0.3003, 0.5], ["O", "3j", 0.1928, 0.1606, 0], ["O", "3j", 0.197, 0.453, 0], ["O", "3k", 0.074, 0.8677, 0.5], ["O", "3k", 0.1623, 0.4779, 0.5], ["O", "6l", 0.0014, 0.5788, 0.1922], ["O", "6l", 0.3153, 0.0644, 0.3288], ["F", "1e", "2/3", "1/3", 0], ["F", "1f", "2/3", "1/3", 0.5]], "relaxed_in": "r²SCAN", "before_relaxation": {"source": "a calculated one from the Materials Project", "space_group": "P-6", "cell": {"a": 9.549, "c": 6.988}, "sites": [["Ca", "2g", 0, 0, 0.2233], ["Ca", "2h", "1/3", "2/3", 0.2259], ["Ca", "3j", 0.4252, 0.0836, 0], ["Ca", "3k", 0.43, 0.3458, 0.5], ["Si", "3j", 0.0572, 0.6977, 0], ["S", "3k", 0.0401, 0.3011, 0.5], ["O", "3j", 0.1898, 0.1613, 0], ["O", "3j", 0.1975, 0.4542, 0], ["O", "3k", 0.0796, 0.87, 0.5], ["O", "3k", 0.1565, 0.4783, 0.5], ["O", "6l", 0.0021, 0.5808, 0.1919], ["O", "6l", 0.3184, 0.067, 0.3294], ["F", "1e", "2/3", "1/3", 0], ["F", "1f", "2/3", "1/3", 0.5]]}}, "values": {"formation_energy_eV_per_atom": -2.98, "energy_above_hull_meV_per_atom": 11, "cohesive_energy_eV_per_atom": 5.69, "band_gap_eV": 5.32, "gap_is_direct": true, "least_direct_gap_eV": 5.32, "density_g_per_cm3": 3.14, "volume_Å3_per_atom": 12.62, "magnetic_order": "none", "dimensions_of_bonding": 3, "is_polar": false, "nearest_neighbours_Å": {"S–O": 1.47, "Si–O": 1.63, "Ca–O": 2.26, "Ca–F": 2.28}, "neighbours": {"Ca1 and Ca2": "9 O at 2.29 to 2.81 Å", "Ca3": "1 F at 2.31 Å and 6 O at 2.32 to 2.59 Å [distorted CaFO₆ pentagonal bipyramid]", "Ca4": "6 O at 2.26 to 2.85 Å and 1 F at 2.28 Å [distorted CaO₆F pentagonal bipyramid; 3 more O at 3.31 to 3.32 Å]", "Si": "4 O (2 at 1.63 and 2 at 1.64 Å) [SiO₄ tetrahedron, angles 107 to 114°]", "S": "4 O (3 at 1.47 and 1 at 1.49 Å)", "O1 and O5": "1 Si at 1.63 to 1.64 Å and 3 Ca (2 at 2.26 to 2.40 and 1 at 2.59 to 2.81 Å)", "O2": "1 Si at 1.63 Å and 3 Ca (1 at 2.32 and 2 at 2.36 Å)", "O3 and O6": "1 S at 1.47 to 1.49 Å and 3 Ca at 2.43 to 2.81 Å", "O4": "1 S at 1.47 Å and 3 Ca (2 at 2.54 and 1 at 2.85 Å)", "F1": "3 Ca at 2.31 Å", "F2": "3 Ca at 2.28 Å"}, "shortest_distances_of_other_pairs_Å": {"Ca–Si": 2.95, "Ca–Ca": 3.1, "Ca–S": 3.18}, "lowest_mixture_of_other_formulas": [{"formula": "Ca2SiO4", "space_group": "Pnma", "share_of_atoms": 0.5, "formation_energy_eV_per_atom": -3.327, "structure_is_from": "the Materials Project"}, {"formula": "CaSO4", "space_group": "Cmcm", "share_of_atoms": 0.429, "formation_energy_eV_per_atom": -2.392, "structure_is_from": "the Materials Project"}, {"formula": "CaF2", "space_group": "Fm-3m", "share_of_atoms": 0.071, "formation_energy_eV_per_atom": -4.245, "structure_is_from": "the Materials Project"}], "energy_above_that_mixture_meV_per_atom": 11}, "measured": ["Measured on Ca10(SiO4)3(SO4)3F2 (fluorellestadite, P63/m): density 3.08 g/cm³.", "Measured on Ca10(SiO4)3(SO4)3F2 (fluorellestadite, P63/m): density 3.106 g/cm³ (calculated from X-ray cell)."], "notes_on_the_results": {"notes": ["Through its 6 to 9 O and 0 to 1 F, each Ca shares faces with 0 to 2 Ca, edges with 4 to 6 Ca, 0 to 3 Si and 0 to 3 S, and corners with 0 to 6 Ca, 0 to 3 Si and 0 to 3 S. Through its 4 O, Si shares edges with 3 Ca, and corners with 6 Ca. Through its 4 O, S shares edges with 3 Ca, and corners with 6 Ca.", "The formation energy is relative to fcc Ca, diamond Si, orthorhombic S₈, O₂ molecules and F₂ molecules.", "No moments survive from a start with parallel spins.", "The band gap is direct, at Γ."]}, "run_times": {"relaxation_and_ground_state": ["The learned potential PET-MAD, first guess at the structure, which DFT may not use (42 atoms): 15 s on 4 vCPUs (AMD EPYC).", "r²SCAN single point (42 atoms, 36 k-points, spin-polarised): 17 s on 16 vCPUs (AMD EPYC).", "r²SCAN single point (42 atoms, 96 k-points): 36 s on 4 vCPUs (AMD EPYC 9R45).", "r²SCAN relaxation (42 atoms, 36 k-points, 5 steps): 84 s on 4 vCPUs (AMD EPYC).", "r²SCAN single point with band energies, 2 runs (42 atoms, 36 k-points): 26 s (bands at 3 k-points) and 1.9 min (bands at 48 k-points) on 4 vCPUs.", "Together these used 23 vCPU-minutes."]}}